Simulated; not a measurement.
{"formula": "Y2BeO4", "space_group": "Pnma", "property": "Seebeck coefficient against doping and temperature", "of": {"carriers": "electrons"}, "method": {"name": "Boltzmann equation at a constant relaxation time, on HSE06's bands with spin–orbit coupling, as our own script fitted them to its levels and r²SCAN's", "program": "The DFT code and BoltzTraP2 26.3.1", "known_error": "In our only tests with gaps over 1 eV in r²SCAN, on three oxides and TiCoSb, whose gaps reach 2.2 eV, it fell short of all 14 measured coefficients, typically by a third. Our checks add no k-points between the lines that a note describes, so a value can occasionally be off by several times what they show, above all where many bands cross near an edge, as in a supercell."}, "notes": ["Each mass is that of one parabolic band with as many electrons and the same conductivity or Seebeck coefficient.", "The values without an axis are for grains of all orientations side by side.", "While one sign of carrier conducts, the coefficient depends on how the relaxation time changes with energy, and not on its length. The second set of values has scattering in proportion to the density of states, which in doped crystals missed measurements by more, nearly always falling short, and sometimes had the wrong sign.", "The highest power factor is sought among the dopings of 10¹⁷ to 10²¹ per cm³ that give the coefficient the carriers' own sign, and leave the Fermi level within 0.5 eV of the gap.", "Doping only moves the Fermi level in the static crystal's bands, which is crude at 10²¹ per cm³. Phonon drag and polarons are left out, and whether the crystal can be so doped or so heated isn't calculated.", "The remaining notes are on the crystal's structure and ground state.", "The gap in r²SCAN is typically 20 to 30% too narrow, by our tests."], "structure": {"cell": {"a": 10.402, "b": 3.535, "c": 9.884}, "sites": [["Y", "4c", 0.0902, 0.25, 0.1769], ["Y", "4c", 0.1165, 0.25, 0.5887], ["Be", "4c", 0.1951, 0.25, 0.8741], ["O", "4c", 0.0142, 0.25, 0.3853], ["O", "4c", 0.0467, 0.25, 0.8511], ["O", "4c", 0.2502, 0.25, 0.0176], ["O", "4c", 0.279, 0.25, 0.7446]], "relaxed_in": "r²SCAN", "starting_structure": "a measured one from the Crystallography Open Database"}, "values": {"net_doping_per_cm3": [1e+18, 1e+19, 1e+20, 1e+21], "seebeck_coefficient_microvolt_per_K": {"300 K": [-410, -219, -72, null], "600 K": [-501, -306, -130, null], "900 K": [-556, -359, -174, null]}, "seebeck_coefficient_with_scattering_by_density_of_states_microvolt_per_K": {"300 K": [-364, -176, -44, null], "600 K": [-450, -256, -87, null], "900 K": [-500, -304, -121, null]}, "seebeck_coefficient_by_axis_microvolt_per_K": {"a": {"300 K": [null, null, -72, null], "600 K": [-502, -306, -131, null], "900 K": [-557, -360, -176, null]}, "b": {"300 K": [-411, -220, -73, null], "600 K": [-503, -308, -133, null], "900 K": [-560, -364, -180, null]}, "c": {"300 K": [-409, -218, -70, null], "600 K": [-498, -302, -126, null], "900 K": [-548, -351, -164, null]}}, "conductivity_over_relaxation_time_1e18_per_ohm_m_s": {"300 K": [0.053, 0.53, 5.0, null], "600 K": [0.051, 0.51, 4.8, null], "900 K": [0.048, 0.48, 4.5, null]}, "conductivity_over_relaxation_time_by_axis_1e18_per_ohm_m_s": {"a": {"300 K": [null, null, 4.1, null], "600 K": [0.042, 0.42, 3.9, null], "900 K": [0.039, 0.39, 3.7, null]}, "b": {"300 K": [0.07, 0.7, 6.7, null], "600 K": [0.067, 0.67, 6.5, null], "900 K": [0.064, 0.64, 6.2, null]}, "c": {"300 K": [0.046, 0.46, 4.2, null], "600 K": [0.043, 0.43, 4.0, null], "900 K": [0.04, 0.39, 3.7, null]}}, "fermi_level_above_the_conduction_band_bottom_eV": {"300 K": [-0.06, 0.01, 0.14, null], "600 K": [-0.17, -0.05, 0.12, null], "900 K": [-0.31, -0.13, 0.09, null]}, "conductivity_mass_in_electron_masses": {"300 K": [0.53, 0.53, 0.57, null], "600 K": [0.55, 0.56, 0.59, null], "900 K": [0.59, 0.59, 0.62, null]}, "seebeck_mass_in_electron_masses": {"300 K": [0.52, 0.53, 0.53, null], "600 K": [0.53, 0.53, 0.54, null], "900 K": [0.54, 0.54, 0.55, null]}, "highest_power_factor_over_relaxation_time_1e10_W_per_m_K2_s": {"300 K": 3.0, "600 K": 8.2, "900 K": 14}, "doping_at_that_power_factor_per_cm3": {"300 K": 3e+19, "600 K": 9e+19, "900 K": 2e+20}, "seebeck_coefficient_at_that_power_factor_microvolt_per_K": {"300 K": -133, "600 K": -138, "900 K": -143}, "gap_of_these_bands_eV": 5.76}, "ground_state": {"method": "r²SCAN", "program": "dft", "energy_above_hull_meV_per_atom": 29, "magnetic_order": "none"}, "notes_on_the_results": {"notes": ["The bands are r²SCAN's, corrected by a fit to HSE06's own levels at 38 k-points. Near the edges the fit misses a point that is left out of it by about 5 meV, on average.", "The bands have a gap of 5.76 eV, against a gap of 4.73 eV in r²SCAN with spin–orbit coupling.", "Within 0.3 eV of their bottom, the conduction bands have minima at Γ (one valley).", "The sums count the calculated bands' states within 1.2 eV of the band edges, with BoltzTraP2's limit on the Fermi function's argument (fd._FD_XMAX) set to 60. For the second set, our script finds the mean squared velocity at each energy in bins of 0.005 meV, on up to eight randomly shifted k-meshes.", "BoltzTraP2 interpolated the bands from 240 k-points that symmetry leaves distinct, and misses further points near the edges by about 1 meV. The crystal's lattice planes lie up to 10.4 Å apart, so each k-point near a band edge was put on a line of 12 across the zone, at right angles to those planes. As a check, the sums were repeated with lines of half as many, and with a Fourier series that is smoother from one line to the next, each time with other random shifts. That changes the given tables of Seebeck coefficients and conductivities by 4% or less, with a coefficient's size taken as at least 86 μV/K and at most 500. Any that it changes by over 5%, or doesn't give, is null, as is an axis's coefficient wherever its conductivity is. So is any mass or power factor that rests on one, or itself changes by over 10%, or whose best doping isn't settled.", "A Seebeck coefficient is also null where the Fermi level would lie over 0.5 eV beyond the gap, which wasn't calculated."]}, "run_times": {"this_property": ["r²SCAN+SOC single point with band energies, 4 runs (28 atoms, 32 k-points): from 25 s (bands at 8 k-points) to 57 s (bands at 67 k-points) on 16 vCPUs (Intel Xeon), summing to 2.5 min.", "Gaussian-process model of a hybrid's correction to the bands, 3 runs: 2 s each on 4 vCPUs (AMD EPYC), summing to 6 s.", "HSE06+SOC single point with band energies, 4 runs (28 atoms, 12 k-points, light settings): from 58 s (bands at 9 k-points) to 2.3 min (bands at 6 k-points) on 32 vCPUs, summing to 6.1 min.", "r²SCAN+SOC single point with band energies, 2 runs (28 atoms, 32 k-points, bands at 76 k-points): 59 to 80 s each on 16 vCPUs (Intel Xeon).", "BoltzTraP2, band interpolation and Boltzmann transport, 3 runs (28 atoms, 24 bands): from 22 s to 44 s (both of those: 240 irreducible k-points) on 4 vCPUs (AMD EPYC), summing to 1.7 min.", "BoltzTraP2, band interpolation and search for valleys (28 atoms, 24 bands, 94 irreducible k-points): 3 s on 4 vCPUs (AMD EPYC).", "Together these used 4.6 vCPU-hours."]}}